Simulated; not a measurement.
{"formula": "ZrAg2", "space_group": "P6/mmm", "property": "orbital make-up of the electronic states", "method": {"name": "r²SCAN, with Löwdin's projections of the states", "program": "our DFT code", "known_error": "In our tests on 61 crystals, our DFT code and VASP agreed within 0.05 eV on a centre and 1 point on a share nine times in ten, but another choice of orbitals often changes a share by 10 to 60% of itself, and typically moves a centre by 0.1 eV, or by 0.3 for an early metal's d and 0.7 for a metal's p."}, "notes": ["Our DFT code projects the states on free atoms' orbitals, made orthogonal by Löwdin's method, and our own script averages over energy, so counts and shares are approximate.", "A shell's centre is the mean energy of the middle 80% of its filled states, over all its element's atoms, and its marks are the means around their 10% and 90% points. Its count includes its share of the bonds, so a formally empty shell has one too.", "Energies are from the Fermi level, and states are counted down to −12 eV, or −17 for Zr 4d. A shell may have gaps between its marks, so its centre is a mean and needn't be a level. Weight in a distant band can pull a mark far out, and the centre too.", "Densities of states are of both spins, and are converged to about 5%, except beside narrow peaks and in dips. Those at the Fermi level are averaged over about 0.1 eV, so beside a steep edge they take in its tail.", "The rest of the states lies in shells that aren't named, such as most elements' outer s, or in no orbital, as between the atoms. Most metals' empty p shells aren't projected on, so their neighbours' counts and shares take in part of that weight."], "values": {"filled_shells": {"Zr 4d": {"electrons_per_atom": 3.2, "centre_eV": -1.61, "lower_mark_eV": -5.4, "upper_mark_eV": -0.2}, "Ag 4d": {"electrons_per_atom": 9.8, "centre_eV": -5.01, "lower_mark_eV": -6.0, "upper_mark_eV": -3.7}}, "states_at_the_fermi_level_per_eV_per_atom": 0.66, "mean_states_per_eV_per_atom_in_ranges_from_the_fermi_level": {"−1.5 to 0 eV": 0.66, "−0.3 to 0 eV": 0.83, "0 to 0.3 eV": 0.54, "0 to 1.5 eV": 0.44}, "shares_at_the_fermi_level_percent": {"Zr 4d": 66, "Ag 4d": 6, "the rest": 28}, "states_at_the_fermi_level_per_eV_per_atom_of_its_element": {"Zr 4d": 1.31, "Ag 4d": 0.057}}, "structure": {"cell": {"a": 4.761, "c": 2.844}, "sites": [["Zr", "1a", 0, 0, 0], ["Ag", "2d", "1/3", "2/3", 0.5]], "relaxed_in": "r²SCAN", "starting_structure": "a calculated one from the Alexandria database"}, "ground_state": {"method": "r²SCAN", "program": "our DFT code", "energy_above_hull_meV_per_atom": 20, "magnetic_order": "none"}, "notes_on_the_results": {"notes": ["Within 1.5 eV of the Fermi level the density of states, per eV and atom and averaged over about 0.1 eV, is highest (0.98) at −0.35 eV. It stays above half of that from −0.72 to +0.23 eV. Within 1.5 eV of the Fermi level it is lowest (0.26) at +0.65 eV."]}, "run_times": {"this_property": ["Our DFT code, r²SCAN single point with density of states (3 atoms, 972 k-points, 5,888-point k-mesh for the density of states): 12 s on 4 vCPUs (AMD EPYC)."]}}